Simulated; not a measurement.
{"formula": "C4H12Cl2PdS2", "space_group": "P2_1/c", "property": "effective masses", "method": {"name": "r²SCAN+rVV10 without spin–orbit coupling or phonons, as the bare bands' conductivity masses, averaged over each edge's carriers at 300 K", "program": "The DFT code and BoltzTraP2 26.3.1"}, "notes": ["A carrier's mass is the harmonic mean over directions.", "The distance to the next band is the least at one k-point, among the states within 0.1 eV of the edge.", "A density-of-states mass gives the effective density of states at 300 K, and can lie under the conductivity mass where a band isn't parabolic.", "Values are capped at 50 mₑ. A heavier mass is only rough, and the interpolation's noise can make it far too light.", "Coordinates of k are in the reciprocal axes of the conventional cell.", "The remaining notes are on the crystal's structure and ground state.", "In a crystal of molecules, the gap in r²SCAN+rVV10 was typically 35 to 45% narrower than by G₀W₀ in our tests."], "caution": "Some of these results are doubtful; see the notes after them.", "values": {"electron_mass_mₑ": 2.1, "electron_masses_by_direction_mₑ": {"at 10° from the normal to the bc plane": 0.88, "at 10° from c": 4.6, "along b": 11}, "electron_density_of_states_mass_mₑ": 3.2, "effective_density_of_conduction_states_at_300_K_per_cm3": 1.4e+20, "conduction_bottom_at": "Γ", "distance_to_the_next_conduction_band_eV": 0.02, "hole_mass_mₑ": 32, "hole_masses_by_direction_mₑ": {"along a": 13, "normal to the ab plane": "over 50", "along b": "over 50"}, "hole_density_of_states_mass_mₑ": 26, "effective_density_of_valence_states_at_300_K_per_cm3": 3.3e+21, "valence_top_at": "zone-boundary point k = (0.5, 0, 0)", "distance_to_the_next_valence_band_eV": 0.0}, "structure": {"cell": {"a": 8.326, "b": 5.886, "c": 11.051, "beta": 120.11}, "sites": [["Pd", "2a", 0, 0, 0], ["C", "4e", 0.2123, 0.0515, 0.6846], ["C", "4e", 0.3079, 0.0602, 0.3435], ["H", "4e", 0.1025, 0.5627, 0.1128], ["H", "4e", 0.2636, 0.5973, 0.8697], ["H", "4e", 0.2923, 0.5302, 0.2863], ["H", "4e", 0.3012, 0.1003, 0.6429], ["H", "4e", 0.3675, 0.1752, 0.433], ["H", "4e", 0.4051, 0.0269, 0.307], ["S", "4e", 0.1048, 0.1997, 0.2082], ["Cl", "4e", 0.2995, 0.5486, 0.5422]], "relaxed_in": "r²SCAN+rVV10", "starting_structure": "a measured one from the Crystallography Open Database"}, "ground_state": {"method": "r²SCAN+rVV10", "program": "dft", "energy_above_hull_meV_per_atom": 23, "magnetic_order": "none"}, "notes_on_the_results": {"notes": ["Holes, whose edge lies at the zone-boundary point k = (0.5, 0, 0): 13.4 mₑ along a, 110 normal to the ab plane and 110 along b, with a harmonic mean of 32.2. Their density-of-states mass, with all bands and valleys, is 26.0 mₑ. Two bands meet at the edge, to within 5 meV."], "on_the_method": {"known_error": "We have no test on crystals of molecules or on bands as narrow as its holes', whose masses depend strongly on the functional, and whose real carriers often hop as small polarons."}}, "run_times": {"this_property": ["r²SCAN+rVV10 single point with band energies, 7 runs (42 atoms, 24 k-points): from 7 s (bands at 1 k-point) to 42 s (bands at 320 k-points) on 16 vCPUs (AMD EPYC), summing to 2.3 min.", "BoltzTraP2, band interpolation and Boltzmann transport (42 atoms, 8 bands, 565 irreducible k-points): 14 s on 4 vCPUs (Intel Xeon).", "Together these used 38 vCPU-minutes."]}}